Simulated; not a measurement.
{"formula": "MgAl2O4", "space_group": "Fd-3m", "property": "relaxed structure and ground state", "method": {"name": "vdW-DF2", "program": "VASP 6.6.1", "in_general": "The crystal is relaxed with density functional theory in VASP, a plane-wave PAW code, using vdW-DF2, a nonlocal van der Waals functional, with spin. DFT starts from a learned potential's guess (PET-MAD or PET-OMat) where that lies near the starting structure, and from the starting structure too where the guess goes far. A few collinear magnetic orders are tried wherever a moment survives, and the relaxation keeps the starting symmetry unless such an order lowers it. All this is at 0 K, for perfectly ordered crystals, without zero-point energy, spin–orbit coupling or a Hubbard U. VASP gives the energies, forces and stresses, and our own optimiser moves the atoms and the cell, with the stress corrected for the finite cutoff."}, "values": {"volume_Å3_per_atom": 9.99, "density_g_per_cm3": 3.38, "formation_energy_eV_per_atom": -3.342, "band_gap_eV": 5.11, "least_direct_gap_eV": 5.12, "magnetic_order": "none"}, "structure": {"origin_choice": 2, "cell": {"a": 8.24}, "sites": [["Mg", "8a", 0.125, 0.125, 0.125], ["Al", "16d", 0.5, 0.5, 0.5], ["O", "32e", 0.2636, 0.2636, 0.2636]], "relaxed_in": "vdW-DF2", "starting_structure": "a measured one from the Crystallography Open Database", "before_relaxation": {"space_group": "Fd-3m", "origin_choice": 2, "cell": {"a": 8.09}, "sites": [["Mg", "8a", 0.125, 0.125, 0.125], ["Al", "16d", 0.5, 0.5, 0.5], ["O", "32e", 0.2633, 0.2633, 0.2633]]}}, "measured": ["Measured at an unlisted temperature: a = 8.090 Å (Finger et al., Physics and Chemistry of Minerals, 1986; COD 9005807). The relaxed volume is 5.7% larger. In the measured cell, the relaxed fractional coordinates put every atom within 0.01 Å of its measured place."], "notes_on_the_results": {"notes": ["Relaxed MgAl₂O₄: space group Fd-3m, 14 atoms in the primitive cell, 9.99 Å³ per atom, 3.38 g/cm³", "Neighbours: Mg has 4 O at 1.98 Å [MgO₄ tetrahedron]. Al has 6 O at 1.95 Å [AlO₆ octahedron, angles 83 to 97°]. O has 3 Al at 1.95 Å and 1 Mg at 1.98 Å. The shortest Al–Al distance is 2.91 Å, Mg–Al 3.42 Å and Mg–Mg 3.57 Å.", "Formation energy: −3.342 eV per atom, from hcp Mg (space group P6_3/mmc), fcc Al (space group Fm-3m) and O₂ molecules.", "Magnetism: no moments survive from a start with parallel spins.", "Band gap (vdW-DF2): 5.11 eV, indirect, from a point near k = (0.24, 0.24, 0.05) to Γ. At their nearest, the two edges' k-points lie 0.26 Å⁻¹ apart. The least direct gap is 5.12 eV, at Γ. Here k is in the reciprocal axes of the conventional cell."]}, "run_times": {"this_calculation": ["VASP, vdW-DF2 single point, 2 runs (14 atoms): 24 s (3×3×3 k-mesh, spin-polarised, light settings) and 29 s (5×5×5 k-mesh) on 16 vCPUs (AMD EPYC).", "The learned potential PET-OMat, finite-difference Hessian to precondition DFT's relaxation (14 atoms): 9 s on 4 vCPUs (AMD EPYC).", "VASP, vdW-DF2 relaxation (14 atoms, 3×3×3 k-mesh, 3 steps): 66 s on 16 vCPUs (AMD EPYC).", "VASP, vdW-DF2 single point with band energies (14 atoms, 4×4×4 k-mesh, bands at 41 k-points): 53 s on 16 vCPUs (AMD EPYC).", "Together these used 46 vCPU-minutes."]}}